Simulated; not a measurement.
{"formula": "SrTa2O6", "space_group": "Pnma", "property": "relaxed structure and ground state", "method": {"name": "SCAN", "program": "VASP 6.6.1", "in_general": "The crystal is relaxed with density functional theory in VASP, a plane-wave PAW code, using SCAN, a meta-GGA functional, with spin. DFT starts from a learned potential's guess (PET-MAD or PET-OMat) where that lies near the starting structure, and from the starting structure too where the guess goes far. A few collinear magnetic orders are tried wherever a moment survives, and the relaxation keeps the starting symmetry unless such an order lowers it. All this is at 0 K, for perfectly ordered crystals, without zero-point energy, spin–orbit coupling, a Hubbard U or long-range dispersion forces. VASP gives the energies, forces and stresses, and our own optimiser moves the atoms and the cell, with the stress corrected for the finite cutoff."}, "values": {"volume_Å3_per_atom": 13.03, "density_g_per_cm3": 7.73, "formation_energy_eV_per_atom": -3.271, "band_gap_eV": 3.89, "least_direct_gap_eV": 3.89, "magnetic_order": "none"}, "structure": {"cell": {"a": 11.006, "b": 7.606, "c": 5.602}, "sites": [["Sr", "4c", 0.0392, 0.25, 0.0376], ["Ta", "8d", 0.1431, 0.5049, 0.5337], ["O", "4c", 0.1463, 0.25, 0.4706], ["O", "4c", 0.3698, 0.25, 0.1402], ["O", "8d", 0.0252, 0.5337, 0.2818], ["O", "8d", 0.2124, 0.0497, 0.8609]], "relaxed_in": "SCAN", "starting_structure": "a measured one from the Crystallography Open Database", "before_relaxation": {"space_group": "Pnma", "cell": {"a": 11.013, "b": 7.632, "c": 5.621}, "sites": [["Sr", "4c", 0.0387, 0.25, 0.0377], ["Ta", "8d", 0.1426, 0.5042, 0.5362], ["O", "4c", 0.143, 0.25, 0.469], ["O", "4c", 0.371, 0.25, 0.141], ["O", "8d", 0.025, 0.533, 0.28], ["O", "8d", 0.215, 0.049, 0.859]]}}, "measured": ["Measured at an unlisted temperature: a = 11.013 Å, b = 7.632 Å and c = 5.621 Å (Zhurnal Neorganicheskoi Khimii 38, 1071, 1993; COD 1534928). The relaxed volume is 0.7% smaller. In the measured cell, the relaxed fractional coordinates put every atom within 0.04 Å of its measured place."], "notes_on_the_results": {"notes": ["Relaxed SrTa₂O₆: space group Pnma, 36 atoms in the primitive cell, 13.03 Å³ per atom, 7.73 g/cm³", "Neighbours: Sr has 8 O at 2.53 to 2.70 Å [1 more O at 3.39 Å]. Ta has 6 O at 1.89 to 2.14 Å [TaO₆ octahedron, uneven bonds, angles 78 to 101°]. O1 has 2 Ta at 1.97 Å (159° apart) and 1 Sr at 2.70 Å. O2 has 2 Ta at 1.96 Å (144° apart) and 1 Sr at 2.59 Å. O3 has 2 Ta at 1.93 and 2.14 Å (102° apart) and 2 Sr at 2.53 and 2.56 Å. O4 has 2 Ta at 1.89 and 2.03 Å (138° apart) and 1 Sr at 2.63 Å. The shortest Ta–Ta distance is 3.17 Å, Sr–Ta 3.58 Å and Sr–Sr 3.92 Å.", "Formation energy: −3.271 eV per atom, from fcc Sr (space group Fm-3m, ferromagnetic in SCAN, unlike the real metal), bcc Ta (space group Im-3m) and O₂ molecules.", "Magnetism: no moments survive from a start with parallel spins.", "Band gap (SCAN): 3.89 eV, direct, at Γ."]}, "run_times": {"this_calculation": ["The learned potential PET-MAD, first guess at the structure, which DFT may not use (36 atoms): 10 s on 4 vCPUs (AMD EPYC).", "VASP, SCAN single point (36 atoms, 12 k-points, spin-polarised, light settings): 20 min on 4 vCPUs (Intel Xeon).", "VASP, SCAN single point (36 atoms, 48 k-points): 9.9 min on 16 vCPUs (AMD EPYC).", "The learned potential PET-OMat, finite-difference Hessian to precondition DFT's relaxation (36 atoms): 12 s on 4 vCPUs (Intel Xeon).", "VASP, SCAN relaxation (36 atoms, 12 k-points, 6 steps): 22 min on 16 vCPUs (AMD EPYC).", "VASP, SCAN single point with band energies (36 atoms, 24 k-points, bands at 62 k-points): 55 min on 16 vCPUs (AMD EPYC).", "Together these used 25 vCPU-hours."]}}